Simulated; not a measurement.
{"formula": "Ca2NiZn7", "space_group": "P-4m2", "property": "Bader charges", "method": {"name": "r²SCAN, with Bader's analysis of the density", "program": "our DFT code", "known_error": "In our tests on over 100 crystals, our DFT code's and VASP's mean charges of an element differed by 0.01 e in the median, and by about 0.3 e at most, in perchlorates, where our DFT code's match a calculation with all the electrons."}, "notes": ["Sites are numbered by element in the order of the structure's list, and are given only where an element's atoms differ by 0.05 e or more.", "A Bader charge is not an oxidation state: in a salt it's usually smaller, and in an alloy it also counts how the atoms share the space.", "Our own script averages the atoms' charges, and gives any maximum of the density on a bond between two like atoms of a non-metal or metalloid to those atoms.", "Electrons between the atoms, as in an electride, count as an atom's unless the density has a maximum there."], "values": {"mean_charges_e": {"Ca": 1.39, "Ni": -0.46, "Zn": -0.33}, "charges_of_unlike_sites_e": {"Zn1": -0.14, "Zn2": -0.19, "Zn3": -0.2, "Zn4": -0.5, "Zn5": -0.4}, "mean_basin_volumes_Å3": {"Ca": 14.2, "Ni": 17.7, "Zn": 18.9}}, "structure": {"cell": {"a": 4.043, "c": 10.911}, "sites": [["Ca", "2g", 0, 0.5, 0.2449], ["Ni", "1a", 0, 0, 0], ["Zn", "1b", 0.5, 0.5, 0], ["Zn", "1c", 0.5, 0.5, 0.5], ["Zn", "1d", 0, 0, 0.5], ["Zn", "2g", 0, 0.5, 0.6426], ["Zn", "2g", 0, 0.5, 0.872]], "relaxed_in": "r²SCAN", "starting_structure": "a calculated one from the Alexandria database"}, "ground_state": {"method": "r²SCAN", "program": "our DFT code", "energy_above_hull_meV_per_atom": 80, "magnetic_order": "none"}, "run_times": {"this_property": ["Our DFT code, r²SCAN single point with Bader charges (10 atoms, 486 k-points): 34 s on 4 vCPUs (AMD EPYC)."]}}